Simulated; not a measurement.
{"series": "Reduction of V(V) with n × chloride, at a net charge of −2, to V(IV), with a proton for each electron", "what_changes": "the number of ligands, n", "about": "These values are gathered from the members' own records, and the series may have further members that aren't given here. A pair of members is compared in the methods that have both. The methods disagree on it if two put it in opposite orders, each by more than any stated margin, and it's otherwise too close to tell if one is within that margin. Signs are counted likewise. A percentage is null where the mean size is within the margin. Agreement between methods doesn't show that they're right.", "quantities": [{"quantity": "standard potential against the hydrogen electrode, in V, with 12 outer waters", "methods_and_checks": ["Single points in def2-TZVPD and SMD water, with any CCSD(T) in a local approximation (DLPNO) and near its basis limit, on B3LYP-D4's structures and vibrations of the lowest forms that a learned potential proposed, at 25 °C. Any CCSD(T) has ωB97M-V's outer waters. All methods share their arrangements, which scatter by about 6 kJ/mol a solute, so small differences between members may be chance. Against 76 potentials that were measured, or follow from measured constants, ωB97M-V's values with 12 outer waters were 0.20 V off on average (34% of their mean size), with a mean error of +0.12. The other methods' average misses were: PBE0-D3(BJ) 0.19, r²SCAN-D4 0.31, CCSD(T) 0.08 (on 12). Between like-charged cases that differ only in the ion or the ligand, the 104 changes were off by 35% of their measured mean size, and 96% of the 83 of 0.2 V or more had the right sign. Within one oxidation state, the 46 changes were off by 14% of their measured mean size, and 100% of the 35 of 0.2 V or more had the right sign. The check of ωB97M-V, whose marks were 0.3 V, 50% and 85%, was passed."], "members": [{"member": "n = 1", "note": "[VO₃Cl]²⁻ + H₂O + H⁺ + e⁻ ⇌ [VOCl(OH)₃]²⁻.", "ωB97M-V": 0.7, "PBE0-D3(BJ)": 0.47, "r²SCAN-D4": -0.05}, {"member": "n = 2", "note": "[VO₂Cl₂(OH)]²⁻ + H⁺ + e⁻ ⇌ [VOCl₂(OH)₂]²⁻.", "ωB97M-V": 1.11, "PBE0-D3(BJ)": 0.97, "r²SCAN-D4": 0.44}], "agreement": {"margin": 0.05, "all methods": {"on_each_member's_sign": {"agree": 1, "disagree": 0, "too_close_to_tell": 1}, "on_each_pair's_order": {"agree": 1, "disagree": 0}}, "PBE0-D3(BJ) against ωB97M-V": {"on_each_member's_sign": {"agree": 2, "disagree": 0}, "on_each_pair's_order": {"agree": 1, "disagree": 0}, "mean_difference": -0.185, "mean_absolute_difference_as_percent_of_the_mean_size": 20.4, "mean_absolute_difference_in_changes_between_members_as_percent_of_their_mean_size": 22.0}, "r²SCAN-D4 against ωB97M-V": {"on_each_member's_sign": {"agree": 1, "disagree": 0, "too_close_to_tell": 1}, "on_each_pair's_order": {"agree": 1, "disagree": 0}, "mean_difference": -0.71, "mean_absolute_difference_as_percent_of_the_mean_size": 78.5, "mean_absolute_difference_in_changes_between_members_as_percent_of_their_mean_size": 19.5}}}, {"quantity": "standard potential against the hydrogen electrode, in V, with no outer waters", "methods_and_checks": ["Single points in def2-TZVPD and SMD water, with any CCSD(T) in a local approximation (DLPNO) and near its basis limit, on B3LYP-D4's structures and vibrations of the lowest forms that a learned potential proposed, at 25 °C. Each species' form was chosen by ωB97M-V, allowing for outer waters, and so needn't be its lowest without them, or in another method. Against 76 potentials that were measured, or follow from measured constants, ωB97M-V's values with no outer waters were 0.47 V off on average (83% of their mean size), with a mean error of +0.43. The other methods' average misses were: PBE0-D3(BJ) 0.36, r²SCAN-D4 0.27, LC-ωPBE-D3(BJ) 0.44, CCSD(T) 0.29 (on 12). Between like-charged cases that differ only in the ion or the ligand, the 104 changes were off by 29% of their measured mean size, and 99% of the 83 of 0.2 V or more had the right sign. Within one oxidation state, the 46 changes were off by 18% of their measured mean size, and 100% of the 35 of 0.2 V or more had the right sign. The check of ωB97M-V, whose marks were 0.3 V, 50% and 85%, was missed."], "members": [{"member": "n = 1", "note": "[VO₃Cl]²⁻ + H₂O + H⁺ + e⁻ ⇌ [VOCl(OH)₃]²⁻.", "ωB97M-V": 0.63, "PBE0-D3(BJ)": 0.42, "r²SCAN-D4": -0.05, "LC-ωPBE-D3(BJ)": 0.58}, {"member": "n = 2", "note": "[VO₂Cl₂(OH)]²⁻ + H⁺ + e⁻ ⇌ [VOCl₂(OH)₂]²⁻.", "ωB97M-V": 0.99, "PBE0-D3(BJ)": 0.84, "r²SCAN-D4": 0.32, "LC-ωPBE-D3(BJ)": 0.99}], "agreement": {"margin": 0.05, "all methods": {"on_each_member's_sign": {"agree": 1, "disagree": 0, "too_close_to_tell": 1}, "on_each_pair's_order": {"agree": 1, "disagree": 0}}, "PBE0-D3(BJ) against ωB97M-V": {"on_each_member's_sign": {"agree": 2, "disagree": 0}, "on_each_pair's_order": {"agree": 1, "disagree": 0}, "mean_difference": -0.18, "mean_absolute_difference_as_percent_of_the_mean_size": 22.2, "mean_absolute_difference_in_changes_between_members_as_percent_of_their_mean_size": 16.7}, "r²SCAN-D4 against ωB97M-V": {"on_each_member's_sign": {"agree": 1, "disagree": 0, "too_close_to_tell": 1}, "on_each_pair's_order": {"agree": 1, "disagree": 0}, "mean_difference": -0.675, "mean_absolute_difference_as_percent_of_the_mean_size": 83.3, "mean_absolute_difference_in_changes_between_members_as_percent_of_their_mean_size": 2.8}, "LC-ωPBE-D3(BJ) against ωB97M-V": {"on_each_member's_sign": {"agree": 2, "disagree": 0}, "on_each_pair's_order": {"agree": 1, "disagree": 0}, "mean_difference": -0.025, "mean_absolute_difference_as_percent_of_the_mean_size": 3.1, "mean_absolute_difference_in_changes_between_members_as_percent_of_their_mean_size": 13.9}}}]}